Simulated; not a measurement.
{"property": "capture of carriers at a defect's level", "host": "quartz-type GeO₂", "formula": "GeO2", "space_group": "P3_121", "defect": "F on a site of O", "symbol": "F_O", "level": "(0/-1)", "series": ["Capture at the levels of F_O in quartz-type GeO₂", "Capture at the (0/-1) level of F_O in quartz-type GeO₂, alone and with a neighbouring defect", "Capture at the (0/-1) level of defects on a site of O in quartz-type GeO₂", "Capture at the (0/-1) level of F on an anion's site, in several hosts"], "method": "Every value is calculated by DFT, and not measured, in our plane-wave PAW DFT code. Each is under its method's name: the screened hybrid HSE06; DD-r²SCAN, which is r²SCAN with a share of 1/ε∞ = 0.339 of unscreened exact exchange; the middle-range hybrid HISS; or plain r²SCAN, whose gap is too narrow. The cell has 126 sites, on r²SCAN's lattice, with one mean-value k-point and smooth cutoffs centred on 510 eV (HSE06 and HISS) and 570 eV (DD-r²SCAN and r²SCAN). Each charge's start came from a search of many sites, shapes and spins in r²SCAN and HSE06, on an earlier build. HSE06 relaxed those starts. To find two states that a downhill path joins, one charge's structure is then given the other charge and relaxed. Each method relaxed both states at those spins, and followed each along the line through the minima, with closed shells kept unpolarised. Lower electronic states were searched for at both minima's structures, and not at the other points. The points take a looser SCF tolerance than the default, which moved a test's energy by under 0.2 meV. Where the carrier leaves its orbital on the defect, the difference of the two curves is extended as a straight line. Levels have Kumagai and Oba's correction (Phys. Rev. B 89, 195205), and count from that method's own band edges. The ions beyond the cell are added, as a second vibration that a point charge displaces, to the relaxation energies, Huang–Rhys factors, light, barriers and cross-sections. Cross-sections follow Alkauskas, Yan and Van de Walle (Phys. Rev. B 90, 075202), on each method's anharmonic curves. All take HSE06's electron–phonon coupling with the bands within 26 meV of the edge, uncorrected for the cell's charge, and a point charge's Sommerfeld factor at HSE06's harmonic mean mass. That analysis is by our own code. There is no spin–orbit coupling, dispersion term, vibrational entropy or narrowing of the gap by vibrations.", "lab_check": {"result": "This kind missed most of the marks that were set before it was compared with measurements. Only its levels passed. The figures are HSE06's, mostly for Si, Ge and GaN, and no gate oxide or silicon nitride was checked.", "levels": "Passed in HSE06 and DD-r²SCAN, and missed in the other two. 55 of 57 were found, and missed by 0.13 eV on average (10% of the gap), and by up to 0.67. DD-r²SCAN's missed by 0.13, HISS's by 0.18 and r²SCAN's by 0.28. Differences within a host missed by 0.14 eV, which is 90% of their mean size, though those over 0.2 eV had the right sign in 93% of pairs. The only three in oxides (Ga₂O₃ and ZnO) were all about 0.4 eV too shallow (34 to 71% of their depth). HSE06's gaps of GaN and AlN are 8% too narrow, and the other hybrids' 5 to 16% too wide. Oxides' gaps may be further off.", "relaxation_energies": "Missed. 20 were too large by 0.17 eV on average (53% of the measured mean), as an offset and not a factor, and the other hybrids' were larger still. In GaN about 0.07 eV of that comes from how the measured ones are defined. Changes within a host were good to 28%, and those over 0.1 eV had the right sign in 96% of pairs. Ten phonon energies were 37% too low, largely as they leave out the ions beyond the cell.", "light": "Missed. All 16 energies were too low, by 0.45 eV on average (17%; DD-r²SCAN's missed by 12% and HISS's by 11%) and by up to 1.3 in ZnO, though changes over 0.2 eV within a host all had the right sign. Ten widths in GaN were within 11% on average, but their order was unreliable.", "cross_sections": "Missed badly. 30 of 44 got a value. The 16 that release under three times their relaxation energy were off by a median factor of 10, and by up to 10⁵. The other 14 were off by a median factor of about 6,000, and by up to 10¹⁰ or more, nearly all too low, as were all 7 at attractive centres.", "barriers": "Missed. The cross-sections' own had a value for only 11, which missed by 0.02 eV on average, or as much as their size. Of the 16 classical barriers on the curves, 8 were under 0.1 eV, and the rest were 0.12 to 2.3 eV. So a high barrier or a small cross-section here doesn't show that the real capture is slow."}, "known_error": "A random sample, of 69 levels of 25 defects, was repeated in HSE06 in a cell about twice as large, at one k-point. In gaps over 2 eV the levels moved by 0.3% of the gap on average, the relaxation energies by 1.5% of their mean and the barriers by 5% of theirs. In narrower gaps those were 1.3%, 7% and 27%, the last mostly in a few cases. Cross-sections typically moved under twofold, but at worst by over 10⁵ (in Ge). By the later, fuller set of those repeats, about one in nine distances between the minima, and one in seven Huang–Rhys factors, moved by 10% or more. Searching 26 crossings in all coordinates changed their barriers by about 20% of their mean, and lowered 5 by over 0.1 eV. In a small cell, VASP's HSE06 repeated 172 sums of the two relaxation energies to 0.3% of their mean in the wider gaps, and to 0.5% in the narrower. In one more it ended in another electronic state, and was 55% higher. A barrier that rests on an extended curve is rough. Searching 61 defects again, with three times the random moves, found a lower state at 7 of their 183 stable charges (4%).", "definitions": "Q is the mass-weighted distance along the straight line from the higher charge's minimum (x = 0) to the lower's (x = 1). A charge's relaxation energy is its energy at the other's structure above its own minimum. Its phonon energy is from the cell's curvature along Q about that minimum, and its Huang–Rhys factor counts the phonons in its relaxation. A barrier on the curves is the least classical energy at which the two states meet, with the carrier at its band's edge. Tunnelling or a crossing off the line can make a real activation energy far lower, and a repulsive centre's field adds to it. Marcus's is (released − λ)²/4λ, for the mean relaxation energy λ, where the two are within twofold. A capture is inverted if it releases more than the final charge's relaxation energy. Light's energies are vertical ones, between the level and that band's edge. They're given where they lie in the gap and both charges keep the carrier on the defect, and don't show that it glows. A width is at half height, for a Gaussian. It takes one vibration along the line for all those in the cell, and so is narrower than they would give wherever soft and stiff ones both take part. A cross-section is for direct capture by many phonons alone, into one final structure, and is the coefficient over √(3kT/m), with the density-of-states mass. It leaves out capture through excited or hydrogen-like states, other vibrations, Auger capture and light, so a real one can be far larger. The carrier is taken to be in its band, though many oxides trap holes by themselves. A host's atom between the sites, with an empty site beside it, has sometimes just swung aside by about 1 Å, with its bonds whole. A small v is a vacancy.", "notes_with_values_in_HSE06_unless_they_name_another_method": ["Some of these results are doubtful; see the notes after them."], "band_gap_eV": {"HSE06": 5.58, "DD-r²SCAN": 7.82, "HISS": 6.91, "r²SCAN": 4.22}, "level_above_valence_band_eV": {"HSE06": 3.8, "DD-r²SCAN": 5.12, "HISS": 4.54, "r²SCAN": 2.87}, "distance_between_the_minima_u½Å": {"HSE06": 10.52, "DD-r²SCAN": 10.9, "HISS": 10.95, "r²SCAN": 10.36}, "longest_move_of_an_atom_Å": {"HSE06": 0.94, "DD-r²SCAN": 0.94, "HISS": 0.96, "r²SCAN": 0.92}, "part_of_each_relaxation_energy_from_ions_beyond_the_cell_eV": 0.29, "states": [{"charge": 0, "net_spin_μB": 1, "structure_in_HSE06": "One F lies 0.72 Å from a 2-fold site of O, with 1 Ge at 1.74 Å.", "relaxation_energy_eV": {"HSE06": 2.31, "DD-r²SCAN": 2.63, "HISS": 2.63, "r²SCAN": 2.04}, "phonon_energy_meV": {"HSE06": 16, "DD-r²SCAN": 17, "HISS": 17, "r²SCAN": 16}, "Huang_Rhys_factor": {"HSE06": 130.0, "DD-r²SCAN": 140.0, "HISS": 140.0, "r²SCAN": 110.0}}, {"charge": -1, "net_spin_μB": 0, "structure_in_HSE06": "One F lies between the sites, with 1 Ge at 1.86 Å. A 2-fold site of O is empty, 1.45 Å from the F. Of the host's other atoms, these have drawn together: Ge–Ge from 3.16 to 2.49 Å.", "relaxation_energy_eV": {"HSE06": 2.22, "DD-r²SCAN": 2.53, "HISS": 2.57, "r²SCAN": 1.98}, "phonon_energy_meV": {"HSE06": 26, "DD-r²SCAN": 26, "HISS": 26, "r²SCAN": 25}, "Huang_Rhys_factor": {"HSE06": 79.0, "DD-r²SCAN": 89.0, "HISS": 90.0, "r²SCAN": 70.0}}], "electron_capture": {"reaction": "F_O(0) + e⁻ → F_O(-1)", "centre": "neutral", "energy_released_eV": {"HSE06": 1.78, "DD-r²SCAN": 2.7, "HISS": 2.38, "r²SCAN": 1.34}, "barrier_on_the_curves_eV": {"DD-r²SCAN": 0.02, "HISS": 0.02}, "Marcus's_barrier_eV": {"HSE06": 0.03, "DD-r²SCAN": 0.0, "HISS": 0.0, "r²SCAN": 0.06}, "emitted_light_eV": {"DD-r²SCAN": 0.17}, "absorbed_light_that_frees_the_carrier_eV": {"HSE06": 4.09, "DD-r²SCAN": 5.33, "HISS": 5.01, "r²SCAN": 3.38}, "doubts_on_the_cross_section": "A value over 1.0e-13 cm² passes what s-wave scattering allows at 300 K, so it only shows that the capture is very fast.", "direct_multiphonon_cross_section_at_300_K_cm²": {"HSE06": 3e-14, "DD-r²SCAN": 5.3e-13, "HISS": 6.2e-13, "r²SCAN": 1.8e-16}, "its_range_among_the_hybrids_in_decades": 1.3, "in_HSE06": {"coupling_eV_per_u½Å": 0.064, "coupling_taken_at": "F_O(-1)", "Sommerfeld_factor_at_300_K": 1.0, "coefficient_at_300_K_cm³_per_s": 5.5e-07, "cross_section_cm²": {"150 K": 9.4e-15, "450 K": 5.2e-14}, "its_activation_energy_near_300_K_eV": 0.04}}, "hole_capture": {"reaction": "F_O(-1) + h⁺ → F_O(0)", "centre": "attractive", "energy_released_eV": {"HSE06": 3.8, "DD-r²SCAN": 5.12, "HISS": 4.54, "r²SCAN": 2.87}, "barrier_rests_on_an_extended_curve_in": "DD-r²SCAN and HISS", "Marcus's_barrier_eV": {"HSE06": 0.26, "DD-r²SCAN": 0.63, "HISS": 0.36, "r²SCAN": 0.09}, "emitted_light_eV": {"HSE06": 1.49, "DD-r²SCAN": 2.49, "HISS": 1.9, "r²SCAN": 0.84}, "its_width_at_0_K_eV": {"HSE06": 0.48, "DD-r²SCAN": 0.5, "HISS": 0.5, "r²SCAN": 0.45}, "absorbed_light_that_frees_the_carrier_eV": {"DD-r²SCAN": 7.65}, "doubts_on_the_cross_section": "With the coupling at F_O(-1) instead, HSE06 gives 7.9e-20 cm². An attractive centre often captures much faster through its hydrogen-like states. A value over 4.2e-15 cm² passes what s-wave scattering allows at 300 K, so it only shows that the capture is very fast.", "direct_multiphonon_cross_section_at_300_K_cm²": {"HSE06": 1.4e-18, "DD-r²SCAN": "under 1e-24", "HISS": 2.5e-21, "r²SCAN": 7.5e-15}, "in_HSE06": {"coupling_eV_per_u½Å": 0.0085, "coupling_taken_at": "F_O(0)", "Sommerfeld_factor_at_300_K": 57.0, "coefficient_at_300_K_cm³_per_s": 5.1e-12, "cross_section_cm²": {"150 K": 5.8e-19, "450 K": 4.8e-18}, "its_activation_energy_near_300_K_eV": 0.06}}, "agreement_between_methods": {"the_level_lies": {"in the gap's upper half": "HSE06, DD-r²SCAN, HISS and r²SCAN"}, "the_lower_barrier_on_the_curves_is": {"the electron's": "HSE06, DD-r²SCAN, HISS and r²SCAN"}, "the_electron's_capture_is": {"not inverted": "HSE06, HISS and r²SCAN", "inverted": "DD-r²SCAN"}, "the_hole's_capture_is": {"inverted": "HSE06, DD-r²SCAN, HISS and r²SCAN"}, "range_of_λ_among_the_hybrids_as_percent_of_its_mean": 13}, "atoms_in_HSE06": {"orbital_that_takes_the_carrier": "By Löwdin's projections at x = 0.5 and one k-point, which can make like atoms differ, it has 46% on Ge2 (mostly s), 10% on O5 (mostly p), 8% on Ge1 (mostly p), 8% on F1 (mostly p) and 6% on O4 (mostly p), and 3% on the half of the atoms that is furthest from the defect.", "bonds_and_near_distances_that_change_most_Å_from_0_to_-1": ["Ge2–Ge1 3.572 → 2.487", "O3–Ge1 1.724 → 1.845", "Ge1–F1 1.742 → 1.857", "O1–Ge1 1.720 → 1.793", "Ge1–O2 1.721 → 1.779", "O3–Ge3 1.756 → 1.714"], "columns": "atom | place at x = 0, in Å from the defect's middle | move to x = 1, in Å | moments at x = 0 and 1, in μB | Bader charges likewise", "nearest_atoms": ["F1 | 0.00 0.00 0.00 | -0.88 0.04 0.32 | 0.08 0.00 | -0.76 -0.81", "Ge1 | 0.53 1.17 -1.18 | 0.06 -0.52 0.55 | 0.01 0.00 | 2.62 2.23", "Ge2 | 1.71 -1.34 1.08 | -0.12 0.18 -0.32 | 0.51 0.00 | 2.00 1.79", "O1 | -0.21 0.55 -2.60 | 0.09 -0.30 0.38 | 0.00 0.00 | -1.29 -1.29", "O2 | 0.06 2.66 -0.46 | 0.13 -0.33 0.26 | 0.00 0.00 | -1.29 -1.28", "O3 | 2.23 1.17 -1.44 | -0.01 -0.04 0.09 | 0.01 0.00 | -1.29 -1.29", "O4 | 2.62 -1.79 -0.38 | 0.11 -0.02 -0.06 | 0.07 0.00 | -1.29 -1.31", "O5 | 2.83 -1.11 2.46 | -0.27 0.18 -0.22 | 0.14 0.00 | -1.26 -1.29", "Ge3 | 3.14 0.53 -2.80 | -0.07 0.03 0.07 | 0.00 0.00 | 2.60 2.58"]}, "curves_in_HSE06": {"columns": "x | Q in u½Å | the cell's energy in eV above its own minimum, of F_O(0) | of F_O(-1). Brackets mark a point that the curve leaves out, as one charge's electrons are changing their state there or before it, and a dash one that wasn't obtained.", "points": ["-0.75 | -7.91 | 2.592 | (4.767)", "-0.56 | -5.90 | 1.404 | (3.582)", "-0.38 | -4.01 | 0.619 | 2.777", "-0.21 | -2.24 | 0.181 | 2.280", "0.00 | 0.00 | 0.000 | 1.928", "0.12 | 1.32 | 0.051 | 1.794", "0.25 | 2.63 | 0.183 | 1.650", "0.38 | 3.95 | 0.369 | 1.441", "0.50 | 5.26 | 0.586 | 1.143", "0.62 | 6.58 | 0.832 | 0.778", "0.75 | 7.89 | 1.131 | 0.409", "0.88 | 9.21 | 1.515 | 0.118", "1.00 | 10.52 | 2.020 | 0.000", "1.14 | 12.00 | 2.776 | 0.195", "1.24 | 13.07 | 3.481 | 0.630", "1.35 | 14.19 | (4.414) | 1.432", "1.45 | 15.28 | – | 2.640"]}, "host_crystal": {"primitive_cell_Å": ["4.9873 0.0000 0.0000", "-2.4936 4.3191 0.0000", "0.0000 0.0000 5.6746"], "supercell_matrix": [[0, 1, -2], [2, -1, 0], [-3, -2, 0]], "nearest_image_Å": 12.4, "means_over_directions_in_r²SCAN": {"optical_permittivity": 2.95, "static_permittivity": 5.92, "mean_longitudinal_optical_phonon_meV": 88}, "masses_of_one_band_and_valley_in_HSE06": {"electron": {"density_of_states": 0.41, "harmonic_mean": 0.41}, "hole": {"density_of_states": 10.0, "harmonic_mean": 4.3}}}, "notes_on_the_results": {"notes_with_values_in_HSE06_unless_they_name_another_method": ["This F_O(0) lies 0.02 eV above the lowest that was found at that charge. The level between the two charges' lowest states is at 3.83 eV from the valence band's edge.", "F_O(0) is never the lowest charge (a negative U), by at least 0.45 eV: +1 and -1 are equal at 4.27 eV from the valence band's edge.", "In F_O(-1), F has left its site.", "In HSE06, DD-r²SCAN and r²SCAN the carrier moves to other atoms on the way to the valence band, and the curves follow it. Its first orbital might give a lower barrier.", "In HSE06, DD-r²SCAN, HISS and r²SCAN an atom moves by over 0.6 Å, so one straight vibration describes the change only roughly."]}, "run_times": ["HSE06 relaxation and search for lower electronic states in our DFT code, 3 runs (126 atoms): 20 to 35 s each on one H100.", "HSE06 in our DFT code: both charges' relaxations, the points of both curves, and the searches for lower electronic states (126 atoms): 193 s on one H100.", "HSE06 relaxation of the perfect supercell, and band edges in the primitive cell, in our DFT code (126 atoms): 12 s on one H100.", "HSE06 electron–phonon couplings with the band edges in our DFT code (126 atoms): 128 s on one H100.", "DD-r²SCAN in our DFT code: both charges' relaxations, the points of both curves, and the searches for lower electronic states (126 atoms): 255 s on one H100.", "DD-r²SCAN relaxation of the perfect supercell, and band edges in the primitive cell, in our DFT code (126 atoms): 25 s on one H100.", "HISS in our DFT code: both charges' relaxations, the points of both curves, and the searches for lower electronic states (126 atoms): 208 s on one H100.", "HISS relaxation of the perfect supercell, and band edges in the primitive cell, in our DFT code (126 atoms): 29 s on one H100.", "r²SCAN in our DFT code: both charges' relaxations, the points of both curves, and the searches for lower electronic states (126 atoms): 703 s on 32 vCPUs (Intel Xeon 6975P-C).", "r²SCAN relaxation of the perfect supercell, and band edges in the primitive cell, in our DFT code (126 atoms): 17 s on 32 vCPUs (AMD EPYC 9755)."]}